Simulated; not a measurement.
{"formula": "La2Co2In", "space_group": "Pbam", "property": "magnetic ground state among collinear orders", "method": {"name": "r²SCAN", "program": "dft", "known_error": "On metals of V to Ni other than oxides and halides in our tests, it told rightly whether a magnet has a net moment or is an antiferromagnet in 82 of 96, made strong magnets' net moments 14% too large on average, and gave moments to 13 of 22 that have no magnetic order. Its competing phases and elements may have used any of our builds. Put on one zero, their energies agreed within 0.13 meV per atom in nine of ten, but about one magnetic run in fifty ended in another state."}, "notes": ["The moments are spins alone, and a site's is that within a sphere whose radius is about 0.4 of its atom's shortest bond.", "A label such as Co1 counts that element's sites, in the structure's order.", "r²SCAN puts the magnetic metals Cr, Fe and Co too low in energy beside many of their compounds, so one that has been made can seem unstable, most of all where that element is among its competing phases.", "Plain r²SCAN's moments in the antiferromagnetic metals that we tested were about right where the measured ones are large, but 1 to 2 μB too high where those are about 2 μB or less. Plain r²SCAN also gives moments, small or large, to many metals that have no magnetic order."], "caution": "Some of these results are doubtful; see the notes after them.", "values": {"magnetic_order": "antiferromagnetic", "kind_of_order_is_decided_in_this_method": true, "net_moment_μB_per_formula_unit": 0.0, "site_moments_μB": {"Co1": [1.64, -1.64], "Co2": [1.5, -1.5]}, "list_of_orders": [{"order": "the ground state's order (spins opposed in none of the Co1–Co1 pairs at 2.24 Å, none of the Co1–Co2 pairs at 2.26 Å, all of the Co1–Co1 pairs at 4.14 Å and all of the Co2–Co2 pairs at 4.35 Å)", "energy_meV_per_magnetic_atom": -6.8}, {"order": "spins opposed in none of the Co1–Co1 pairs at 2.24 Å, none of the Co1–Co2 pairs at 2.26 Å, none of the Co1–Co1 pairs at 4.14 Å and all of the Co2–Co2 pairs at 4.35 Å", "energy_meV_per_magnetic_atom": -0.3}, {"order": "parallel spins", "energy_meV_per_magnetic_atom": 0}, {"order": "spins opposed in all of the Co1–Co1 pairs at 2.24 Å, none of the Co1–Co2 pairs at 2.26 Å, none of the Co1–Co1 pairs at 4.14 Å and all of the Co2–Co2 pairs at 4.35 Å", "energy_meV_per_magnetic_atom": 99}]}, "structure": {"cell": {"a": 7.43, "b": 15.323, "c": 4.151}, "sites": [["La", "4g", 0.1044, 0.2167, 0], ["La", "4g", 0.244, 0.4657, 0], ["Co", "4h", 0.0256, 0.0722, 0.5], ["Co", "4h", 0.1828, 0.8214, 0.5], ["In", "4h", 0.0767, 0.6333, 0.5]], "relaxed_in": "r²SCAN", "starting_structure": "a guess, made by putting other elements into another crystal's structure, and relaxing or resizing it with learned potentials"}, "ground_state": {"method": "r²SCAN", "program": "dft", "energy_above_hull_meV_per_atom": 103}, "notes_on_the_results": {"notes": ["By their coarse meshes of k-points, the list's energies can be several meV off.", "Another structure of this formula, one from Alexandria in space group Cmmm, lies 42 meV per atom below the crystal.", "Spins are parallel out to 4.02 Å, and opposed in all of the Co1–Co1 pairs at 4.15 Å and in all of the Co2–Co2 pairs at 4.15 Å.", "This is the lowest state found from 52 collinear starts. The list's distances and energies, per Co, are from rougher runs with fewer k-points, on the structure relaxed from parallel spins. With the two compared states relaxed and with the full k-points, this state lies 8.4 meV per Co below parallel spins. The list leaves out further states, from +2.8 up."]}}